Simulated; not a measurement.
{"kind": "the pinning of a ferroelectric domain wall by a point defect", "material": "AlN", "phase": "wurtzite (P6₃mc), whose non-polar parent has flat hexagonal layers. That phase is assumed, and needn't be the stable one, nor switch in practice", "condition": "on its own relaxed lattice", "wall": "180° wall on (10-10), the zigzag inversion boundary IDB*", "defect": "Be in place of Al, with a charge of −1", "site": "at (0.333, 0.667, 0) of the non-polar parent's cell", "method": "Plane-wave PAW DFT at 0 K, with no applied field and no zero-point energy, in our DFT code, whose builds are named with the runs below. The main method is r²SCAN+rVV10, on whose forces the structures were relaxed. The periodic cell has 432 sites and two walls, and is 24 Å long. Its vectors are held at the clean cell's, midway through a step. The defect repeats every 12.4 Å along the wall, one to 185 Å², and every energy is for that area. A uniform background balances its charge, with no correction. Its images make a charged sheet, whose field can attract a wall that is more polarisable than a domain. One wall was put at 4 places, 2.7 Å apart. At each, the defect began on its own site, wherever the switching had carried that, and its diffusion wasn't searched. Deep in a domain the defect lies 7.2 Å or more from either wall. Each time DFT relaxed it, the learned potential PET-MAD then relaxed 11 shaken copies, and DFT tried the lowest other forms that it found, and those from the wall's other places, if any. A wall's stated distance leaves out any slide or lean of under a fifth of a step. At its lowest place, the host's moves and any empty site count from a clean cell whose wall lies only about there, which can shift them by 0.1 Å or more. A climbing elastic band joins each place to the next. It began on the clean wall's path, and on another too where PET-MAD found a lower one from other orders of the moving rows. The wall was held flat, so that all the rows of atoms in one plane reverse together, and PET-MAD proposed the band's steps. A wall that moves row by row meets lower barriers. The values in r²SCAN, PBEsol, LDA and HSE06 are single points on the main method's structures, stretched to each one's own lattice, which tend to agree better than separate relaxations would. Our DFT code's energies are on a shifted 2×2×1 k-mesh, at a cutoff of 540 eV (510 in HSE06). Its search for lower electronic states was on for each of those points, which were closed shells, without spin.", "numerical_checks": "For 55 cases in AlN, GaN and ZnO, a cell of 1.5 or 2 times the area, with longer columns, changed 54 bindings by 0.012 eV on average (7% of their mean size, and 0.15 eV at most, though some under 0.04 eV rose by half or more), and one by 0.22 eV, or 46% (GaN's N vacancy with a charge of +3, which took another form in the wider cell). But the barrier through the defect, less the clean wall's, fell in 46 of the 47 that have one, on average by about 100% of its mean size, and in nine enough to change its sign. For three defects in PbTiO₃, at 2.25 times the area, those two changes were 27% and 87%. For six at HfO₂'s Pbca wall, at twice the area, they were 7% and 104%, and for a charged vacancy the second changed sign. At another of HfO₂'s (010) walls three bindings fell by 8 to 38%, most for a charged vacancy that had held the wall partway through a step. So barriers, and such bindings, hold only for the cell that is named. Other walls of fluorites, and the niobates, hadn't been compared so. In 16 cases VASP's bindings on the same structures differed by 4% on average. Three times as many shaken copies changed none of 15 defects in AlN, HfO₂ and PbTiO₃ by over 1 meV, but shakes can miss a lower form altogether. Only fluorites can have had such starts, and the method says if they did. ", "series": ["The 180° wall on (10-10), the zigzag inversion boundary IDB*, in AlN, on its own relaxed lattice, with a defect at (0.333, 0.667, 0) of the non-polar parent's cell, in a supercell of 432 sites, changing the defect", "The 180° wall on (10-10), the zigzag inversion boundary IDB*, in AlN, with Be in place of Al, with a charge of −1, at (0.333, 0.667, 0) of the non-polar parent's cell, changing the cell's width"], "lab_check": "No measured barrier or binding energy was found, nor any directly measured wall energy, so those are unchecked. The main method met five of six marks on walls' structure and gap, which were set beforehand. At GaN's (10-10) wall one domain's Ga layers lie 7.5 pm along c from the other's N layers, against a measured 8 ± 1 (7% less), and the wall expands by 4.7 pm, against 0 ± 4, which is the miss (1.7% of the planes' spacing; Labat et al., doi:10.1021/acsnano.5b03857). That plane is lower than (11-20), as is seen. The gap there is unchanged within 0.4%, where luminescence suggests a fall of 0.55% (arXiv:1607.04036). That met its mark only barely, so small changes of a gap shouldn't be trusted. In GaN with 31% Sc, the steps between facing columns are 2% larger for the metals, and 15% smaller for N, than those imaged in a film that its authors modelled at that share (arXiv:2312.08645).", "frame": "The wall lies in the xy plane, with the domain A above it and B below, and a step moves it upwards, so that B grows. From the non-polar parent, A's cations are shifted against its anions towards +x, and B's towards −x, and at a 90° wall both towards +z as well. A row is a line of atoms along x.", "meanings": "The binding energy is how far the lowest of the wall's places lies below the defect deep in the domain that it prefers. It's about zero or negative for a defect that repels the wall. The highest climb is the largest rise from any place to a later one as the wall passes, where steps beyond those calculated are taken to have the clean barrier.", "binding_energy_eV": {"r²SCAN+rVV10": 0.16, "r²SCAN": 0.161, "PBEsol": 0.145, "LDA": 0.149, "HSE06": 0.158}, "energy_deep_in_B_less_that_deep_in_A_eV": {"r²SCAN+rVV10": 0.0, "r²SCAN": 0.0, "PBEsol": 0.0, "LDA": 0.0, "HSE06": 0.0}, "clean_wall's_barrier_eV": {"r²SCAN+rVV10": 6.034, "r²SCAN": 6.017, "PBEsol": 5.594, "LDA": 5.791, "HSE06": 5.947}, "barrier_of_the_step_through_the_defect_upwards_and_downwards_eV": {"r²SCAN+rVV10": [5.637, 5.44], "r²SCAN": [5.614, 5.415], "PBEsol": [5.235, 5.06], "LDA": [5.412, 5.233], "HSE06": [5.546, 5.352]}, "highest_climb_to_pass_the_defect_upwards_and_downwards_eV": {"r²SCAN+rVV10": [6.195, 6.195], "r²SCAN": [6.178, 6.178], "PBEsol": [5.739, 5.739], "LDA": [5.94, 5.94], "HSE06": [6.106, 6.106]}, "agreement": "The methods agree on the sign of the defect's binding energy to the wall, and span 10% of the largest value. The methods agree on the sign of the barrier of the step through the defect, as the mean of its two directions, less the clean wall's, and span 11% of the largest value. The methods agree on the sign of the highest climb to pass the defect, in the harder direction, less the clean wall's barrier, and span 10% of the largest value.", "as_the_wall_passes": {"states": ["defect deep in A", "wall 3.6 Å below the defect", "top of band 1", "wall 0.9 Å below the defect", "top of band 2", "wall 1.8 Å above the defect", "top of band 3", "wall 4.5 Å above the defect", "defect deep in B"], "energies_eV": {"r²SCAN+rVV10": [0.0, -0.029, 5.989, -0.16, 5.477, 0.037, 5.972, 0.013, 0.0], "r²SCAN": [0.0, -0.029, 5.972, -0.161, 5.453, 0.038, 5.954, 0.013, 0.0], "PBEsol": [0.0, -0.026, 5.544, -0.145, 5.09, 0.029, 5.536, 0.012, 0.0], "LDA": [0.0, -0.026, 5.738, -0.149, 5.263, 0.03, 5.728, 0.012, 0.0], "HSE06": [0.0, -0.028, 5.899, -0.158, 5.387, 0.035, 5.884, 0.013, 0.0]}}, "in_r²SCAN+rVV10": {"clean_wall_energy_mJ_per_m2": 257, "single_domain": {"lattice_Å": {"a": 3.104, "c": 4.973}, "change_of_polarisation_as_the_wall_passes_by_Berry_phases_µC_per_cm2": 269.7}, "deep_in_A": {"Be in place of Al": {"distances_to_the_nearest_counter_ions_Å": [1.82, 1.83, 1.83, 1.84, 3.13], "Bader_charge": 1.73}, "furthest_move_of_a_host_atom": "N, by 0.06 Å"}, "deep_in_B": {"Be in place of Al": {"distances_to_the_nearest_counter_ions_Å": [1.82, 1.83, 1.83, 1.84, 3.13], "Bader_charge": 1.73}, "furthest_move_of_a_host_atom": "N, by 0.06 Å"}, "at_the_lowest_of_the_wall's_places": {"Be in place of Al": {"distances_to_the_nearest_counter_ions_Å": [1.81, 1.81, 1.83, 1.85, 3.14], "Bader_charge": 1.73}, "furthest_move_of_a_host_atom": "Al, by 0.09 Å"}}, "from_the_last_filled_level_to_the_first_empty_one_on_the_k-mesh_deep_in_A_deep_in_B_and_at_the_lowest_place_eV": {"about": "The charged sheet bends the bands across this cell, which can narrow these by 1 eV or more, and in a squat cell its images can widen them. So they're neither the crystal's gap nor a lone defect's level.", "r²SCAN+rVV10": [4.96, 4.96, 4.82], "HSE06": [5.71, 5.71, 5.57], "with_the_walls_and_no_defect": {"r²SCAN+rVV10": 5.18, "HSE06": 5.93}}, "structure_in_r²SCAN+rVV10": {"about": "The atoms within 3.9 Å of the defect at the lowest of the wall's places, in Å from it.", "atoms": ["Be 0.000 0.000 0.000", "N -0.599 1.494 0.825", "N -0.600 -1.494 0.825", "N -0.180 0.000 -1.825", "N 1.852 0.000 -0.001", "Al 1.698 0.000 -1.839", "Al 2.419 1.533 0.839", "Al 2.419 -1.533 0.839", "Al -2.468 1.523 0.825", "Al -2.468 -1.523 0.825", "Al -0.036 -1.529 2.607", "Al -0.036 1.529 2.607", "Al -0.052 3.058 -0.007", "Al -0.052 -3.058 -0.007", "N -3.139 0.000 -0.012", "Al -0.731 1.527 -2.709", "Al -0.731 -1.528 -2.710", "N 1.863 -1.552 2.654", "N 1.863 1.553 2.654", "N -0.625 0.000 3.547", "N 1.874 -3.106 -0.018", "N 1.874 3.106 -0.018", "N -0.155 3.107 -1.889", "N -0.155 -3.107 -1.889", "Al -3.193 0.000 -1.879"]}, "run_times": ["r²SCAN+rVV10 relaxation of the unit cell in our DFT code, with starts or steps proposed by the learned potential PET-MAD, and its Berry phases (4 atoms): 26 s on 8 vCPUs (AMD EPYC).", "r²SCAN+rVV10 relaxations and elastic bands of a clean wall in our DFT code, with starts or steps proposed by the learned potential PET-MAD (36 atoms): 259 s on 8 vCPUs (AMD EPYC).", "r²SCAN+rVV10 single points in our DFT code, with a search for lower electronic states (36 atoms): 39 s on 8 vCPUs (AMD EPYC).", "r²SCAN+rVV10 relaxations and elastic bands of the clean wall in the defect's cell, in our DFT code, with starts or steps proposed by the learned potential PET-MAD (432 atoms): 4,038 s on 32 vCPUs (AMD EPYC).", "r²SCAN+rVV10 relaxations of the defect with the wall at one place, in our DFT code, with starts or steps proposed by the learned potential PET-MAD, 6 runs (432 atoms): 309 to 1,034 s each on 16 vCPUs (AMD EPYC, Intel Xeon).", "r²SCAN+rVV10 relaxations in our DFT code, where the defect's forms at the wall's places differed, from each other's: 9 s on 16 vCPUs (Intel Xeon).", "r²SCAN+rVV10 elastic bands of one step of the wall, in our DFT code, with starts or steps proposed by the learned potential PET-MAD, 3 runs (432 atoms): 6,322 to 11,312 s each on 16 vCPUs (AMD EPYC, Intel Xeon).", "r²SCAN+rVV10 single points in our DFT code, with a search for lower electronic states, 2 runs (432 atoms): 626 to 3,491 s each on 16 vCPUs (AMD EPYC, Intel Xeon).", "r²SCAN relaxation of the unit cell in our DFT code, with starts or steps proposed by the learned potential PET-MAD, and its Berry phases (4 atoms): 22 s on 8 vCPUs (AMD EPYC).", "r²SCAN single points in our DFT code, with a search for lower electronic states, 2 runs (432 atoms): 438 to 1,389 s each on 16 vCPUs (AMD EPYC).", "PBEsol relaxation of the unit cell in our DFT code, with starts or steps proposed by the learned potential PET-MAD, and its Berry phases (4 atoms): 20 s on 8 vCPUs (AMD EPYC).", "PBEsol single points in our DFT code, with a search for lower electronic states, 2 runs (432 atoms): 320 to 889 s each on 16 vCPUs (AMD EPYC).", "LDA relaxation of the unit cell in our DFT code, with starts or steps proposed by the learned potential PET-MAD, and its Berry phases (4 atoms): 17 s on 8 vCPUs (AMD EPYC).", "LDA single points in our DFT code, with a search for lower electronic states, 2 runs (432 atoms): 318 to 1,066 s each on 16 vCPUs (AMD EPYC).", "HSE06 relaxation of the unit cell in our DFT code, with starts or steps proposed by the learned potential PET-MAD (4 atoms): 19 s on 8 vCPUs (AMD EPYC).", "HSE06 single points in our DFT code, with a search for lower electronic states (432 atoms): 184 s on one H200.", "HSE06 single points in our DFT code, with a search for lower electronic states (432 atoms): 333 s on one H100."]}